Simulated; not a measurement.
{"formula": "MgMn2(PO4)2", "space_group": "C2", "property": "refractive index and optical absorption", "method": {"name": "r²SCAN+U by independent particles, moved to HSE06's gap, without excitons, local fields, phonons or spin–orbit coupling", "program": "dft", "known_error": "We have no test on magnets, and in our tests on 54 other crystals with direct gaps over 1.2 eV, it missed the refractive index measured below the gap by 3% on average."}, "notes": ["In a magnet one shift for all transitions is crude, and those within an ion's own shell, which colour many such crystals, are missing.", "The onsets share the error of HSE06's gap. We have no test on such salts of divalent manganese, and in our tests on ten ionic halides without moments, to which it gave 4 to 6 eV, HSE06 was 1.1 to 2.6 eV narrower than the measured band gap.", "The remaining notes are on the crystal's structure and ground state.", "In our tests on oxides of divalent Mn or Ni, the gap in r²SCAN with a U was mostly too narrow, by up to 1.8 eV.", "r²SCAN+U can choose the wrong magnetic order, or give one to a crystal that really has none."], "caution": "The crystal's structure or ground state is in some doubt; see the notes after the results.", "values": {"refractive_index_at_long_wavelengths": 1.69, "electronic_permittivity": 2.85, "refractive_index_at_589_nm": 1.7, "birefringence_at_long_wavelengths": 0.008, "birefringence_at_589_nm": 0.008, "abbe_number": 60, "onset_of_direct_absorption_at_1_per_μm_eV": 5.54, "onset_above_band_gap_eV": 1.36, "onset_of_direct_absorption_at_10_per_μm_eV": 7.15, "direct_absorption_at_589_nm_per_μm": 0, "efficiency_of_an_ideal_solar_cell_0.5_μm_thick_by_direct_absorption_percent": 0.0}, "structure": {"cell": {"a": 5.705, "b": 9.326, "c": 6.318, "beta": 116.5}, "sites": [["Mg", "2a", 0, 0, 0], ["Mn", "2a", 0, 0.3739, 0], ["Mn", "2b", 0, 0.644, 0.5], ["P", "2a", 0, 0.703, 0], ["P", "2b", 0, 0.9568, 0.5], ["O", "4c", 0.0958, 0.5965, 0.8635], ["O", "4c", 0.0985, 0.049, 0.3537], ["O", "4c", 0.2105, 0.8528, 0.6684], ["O", "4c", 0.2269, 0.8047, 0.1435]], "relaxed_in": "r²SCAN+U (U = 1.7 eV on Mn)", "starting_structure": "a calculated one from the Materials Project"}, "ground_state": {"method": "r²SCAN+U", "program": "dft", "energy_above_hull_meV_per_atom": 78, "magnetic_order": "ferrimagnetic"}, "notes_on_the_results": {"notes": ["Every transition is moved up by 1.01 eV, which makes the least direct gap 5.04 eV, as in HSE06. The band gap in HSE06 is 4.18 eV, and without a phonon or the flip of a spin nothing is absorbed between the two.", "The transition across r²SCAN+U's least direct gap, at Γ, is weak: its Kane energy 2|p|²/m is 0.13 eV, as a mean over polarisations. That is summed over the 2 transitions within about 0.03 eV of the lowest. The first transition at that point whose mean Kane energy is 1 eV or more lies 1.11 eV higher.", "Direct absorption that is under 1 per μm, but can still matter in a thick piece, begins at the least direct gap of 5.04 eV.", "Some polarisation reaches 1 per μm at 5.37 eV, and at 5.68 eV all of them do, a spread of 0.31 eV. The first polarisation lies at 57° from c and the last along b, 90° apart.", "Up to 12 eV, the mean ε₂, smoothed by 0.1 eV, has a peak of 2.9 at 10.6 eV.", "The remaining notes are on the crystal's structure and ground state.", "Another structure of this formula, one from the Materials Project in space group P-1, lies 45 meV per atom below the crystal.", "In rougher runs, whose k-points may differ, another magnetic order lies only 2.6 meV per Mn above the one that is given, and has a gap in r²SCAN+U that is about 0.3 eV wider."]}, "run_times": {"this_property": ["HSE06 single point with band energies (13 atoms, 36 k-points, bands at 2 k-points, spin-polarised): 22 s on 16 vCPUs (Intel Xeon).", "r²SCAN+U single point with independent-particle optics (13 atoms, 288 k-points, 144-point k-mesh for the optics, 95 bands, k·p interpolation between the k-points, spin-polarised): 59 s on 16 vCPUs (Intel Xeon).", "r²SCAN+U single point with independent-particle optics (13 atoms, 288 k-points, 1 k-point for the optics, 32 empty bands, spin-polarised): 60 s on 16 vCPUs (Intel Xeon).", "Together these used 38 vCPU-minutes."]}}